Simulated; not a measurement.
{"formula": "Ta4Nb5Au", "space_group": "P4/mmm", "property": "Bader charges", "method": {"name": "r²SCAN, with Bader's analysis of the density", "program": "our DFT code", "known_error": "In our tests on over 100 crystals, our DFT code's and VASP's mean charges of an element differed by 0.01 e in the median, and by about 0.3 e at most, in perchlorates, where our DFT code's match a calculation with all the electrons."}, "notes": ["Sites are numbered by element in the order of the structure's list, and are given only where an element's atoms differ by 0.05 e or more.", "A Bader charge is not an oxidation state: in a salt it's usually smaller, and in an alloy it also counts how the atoms share the space.", "Our own script averages the atoms' charges, and gives any maximum of the density on a bond between two like atoms of a non-metal or metalloid to those atoms.", "Electrons between the atoms, as in an electride, count as an atom's unless the density has a maximum there.", "The values leave out spin–orbit coupling."], "values": {"mean_charges_e": {"Ta": -0.06, "Nb": 0.31, "Au": -1.31}, "charges_of_unlike_sites_e": {"Ta1": -0.08, "Ta2": -0.03, "Nb1": 0.08, "Nb2": 0.15, "Nb3": 0.57}, "mean_basin_volumes_Å3": {"Ta": 18.6, "Nb": 16.7, "Au": 21.9}}, "structure": {"cell": {"a": 3.327, "c": 16.235}, "sites": [["Ta", "2g", 0, 0, 0.0998], ["Ta", "2g", 0, 0, 0.3026], ["Nb", "1c", 0.5, 0.5, 0], ["Nb", "2h", 0.5, 0.5, 0.204], ["Nb", "2h", 0.5, 0.5, 0.3981], ["Au", "1b", 0, 0, 0.5]], "relaxed_in": "r²SCAN", "starting_structure": "a calculated one from the Alexandria database"}, "ground_state": {"method": "r²SCAN", "program": "our DFT code", "energy_above_hull_meV_per_atom": 47, "magnetic_order": "none"}, "run_times": {"this_property": ["Our DFT code, r²SCAN single point with Bader charges (10 atoms, 484 k-points): 35 s on 4 vCPUs (AMD EPYC)."]}}